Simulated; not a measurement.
{"material": "amorphous Zr₅₉Y₂₁Ti₂₀ oxide", "nominal_atomic_percent": {"O": 65.46, "Ti": 6.91, "Y": 7.25, "Zr": 20.38}, "how_its_cells_were_made": "The learned potential PET-MAD-S 1.6 cooled 6 melts of about 101 atoms (starting temperature 3000 to 4300 K) at 75 to 190 K/ps, with its pressure corrected to DFT's, to 45% of their starting temperature, and then to 300 K in a few ps. VASP, in r²SCAN+rVV10 without spin, then relaxed each glass's atoms and volume at 0 K. Springs kept the hot anions from pairing. So fast a quench leaves more disorder than a real glass has, and the composition may really crystallise or unmix.", "cell": "Number 2 of 6. One cell's values scatter about the glass's.", "atoms_in_the_cell": {"O": 63, "Ti": 7, "Y": 6, "Zr": 20}, "structure": {"method": "A learned potential's quench, last relaxed in r²SCAN+rVV10 by our DFT code.", "cubic_cell_side_angstrom": 10.459, "positions_angstrom": {"O": [[2.43, 9.59, 5.83], [0.83, 7.35, 4.76], [1.21, 0.92, 8.16], [7.76, 5.8, 1.87], [1.32, 6.43, 2.09], [4.83, 5.86, 0.09], [7.29, 9.54, 7.6], [7.86, 4.97, 7.99], [4.22, 5.48, 8.06], [8.1, 7.54, 10.39], [4.6, 9.25, 4.42], [4.25, 1.17, 8.91], [0.21, 8.51, 0.71], [1.08, 4.35, 5.87], [1.57, 1.01, 3.28], [2.88, 3.38, 7.66], [5.96, 4.37, 2.71], [6.32, 0.02, 2.57], [7.6, 9.17, 4.72], [5.8, 3.57, 7.55], [9.96, 6.56, 7.02], [2.27, 5.3, 10.09], [9.89, 3.29, 4.08], [2.41, 8.98, 3.15], [2.04, 1.72, 5.69], [3.12, 7.96, 0.47], [9.06, 0.03, 1.91], [9.62, 0.36, 9.65], [6.08, 7.75, 2.06], [4.81, 7.02, 5.8], [4.7, 9.29, 7.62], [4.1, 6.18, 2.5], [2.36, 7.06, 6.9], [4.7, 2.31, 3.94], [8.68, 3.39, 10.09], [2.11, 2.85, 10.04], [7.24, 4.21, 5.26], [3.86, 3.42, 1.33], [7.37, 1.46, 5.33], [4.52, 0.97, 6.14], [9.44, 8.11, 2.88], [9.95, 5.94, 9.84], [7.42, 1.7, 8.15], [2.06, 9.03, 8.6], [3.81, 0.79, 2.09], [5.49, 9.21, 10.26], [4.58, 4.36, 5.49], [1.45, 0.15, 0.81], [9.98, 4.81, 1.99], [7.52, 7.01, 6.03], [9.93, 0.3, 4.24], [0.21, 2.52, 1.14], [10.06, 9.11, 6.18], [2.06, 3.61, 3.1], [10.0, 8.55, 8.59], [7.83, 2.38, 2.44], [7.0, 0.87, 0.14], [2.75, 5.72, 4.49], [5.85, 3.34, 10.14], [9.29, 5.68, 4.41], [0.11, 3.73, 8.26], [10.02, 2.08, 6.37], [6.32, 7.09, 8.16]], "Ti": [[0.68, 7.99, 7.16], [7.19, 3.34, 8.91], [0.41, 1.83, 4.62], [5.87, 6.03, 1.61], [1.22, 2.57, 7.36], [0.7, 9.66, 9.81], [2.84, 6.33, 1.07]], "Y": [[5.68, 2.08, 1.68], [4.36, 9.13, 1.94], [9.34, 4.35, 6.33], [9.14, 0.29, 7.44], [7.4, 9.22, 1.03], [4.23, 7.56, 8.96]], "Zr": [[3.06, 0.18, 7.52], [9.6, 6.7, 1.24], [2.88, 5.11, 6.51], [8.94, 1.63, 0.65], [3.41, 0.56, 4.35], [3.88, 3.91, 9.54], [8.43, 7.0, 8.52], [6.12, 8.62, 6.09], [5.77, 2.53, 5.78], [0.35, 4.11, 10.22], [0.79, 5.19, 3.76], [6.07, 5.54, 6.74], [5.97, 0.17, 8.88], [8.1, 4.29, 3.22], [3.97, 4.3, 3.47], [9.19, 7.71, 4.9], [2.23, 2.07, 1.49], [7.89, 0.46, 3.73], [0.55, 9.63, 2.49], [2.94, 7.86, 4.88]]}}, "density": {"method": "The volume that VASP's r²SCAN+rVV10 gave after the learned potential's quench.", "known_error": "It was 4% from the measured density (root mean square) in 45 oxide glasses and dense films.", "g_per_cm3": 5.37}, "thermal_conductivity": {"method": "Calculated by the harmonic theory of Allen and Feldman, in r²SCAN+rVV10 without spin, by our plane-wave PAW DFT code. That relaxed the cell's atoms again at its volume, to 0.003 eV/Å, and found its force constants by perturbation theory, at 500 eV and Γ. They were interpolated to 4×4×4 wavevectors, with the long-ranged forces of the Born charges. A mode's diffusivity sums its couplings to the others by the heat flux, and we gave that sum's delta function a Gaussian's standard deviation of 1.2 meV, which is four spacings of the lower half of the modes. The modes have Bose–Einstein statistics, and the structure is frozen at every temperature. Anharmonicity, the long free paths of sound waves, any electrons' heat and a film's interfaces are left out.", "known_error": "It usually reads low, and it failed its check on films. For about 55 bulk oxide glasses at room temperature, it gave a median 0.8 of the measured value, and 0.65 to 1.1 for eight in ten. About a quarter of those were measured as diffusivities, which we multiplied by our own heat capacities. For 19 oxide and nitride films the median was 0.8 too, but that range was 0.5 to 1.6, and it predicted the changes between one laboratory's films no better than assuming none. In–Zn and In–Ga–Zn oxides read 0.45 to 0.75, and no oxide of Hf or Zr could be checked. Other temperatures are nearly unchecked, and the cold values can be much lower still, as Si₃N₄'s was at 100 K.", "at_300_k_w_per_m_k": 1.09, "along_x_y_and_z_at_300_k_w_per_m_k": [1.18, 1.09, 1.01], "by_temperature_w_per_m_k": {"100 K": 0.513, "150 K": 0.738, "200 K": 0.9, "250 K": 1.01, "300 K": 1.09, "400 K": 1.19, "500 K": 1.24, "600 K": 1.27}}, "dielectric_response": {"method": "Perturbation theory in r²SCAN+rVV10 by our DFT code, on a shifted 2×2×2 mesh, with the ions' part from the harmonic modes at Γ. One soft mode can dominate that part in a cell.", "known_error": "These weren't themselves checked against measurements. In 356 oxide cells both constants were a median 2% above those of a method in VASP, whose static constant erred by about 25% against measured oxides. That one was 1.6 to 1.8 times too high for five of nine films with much La or Zr, and only 0.4 to 0.6 of the four highest measured constants, those of Nb₂O₅, SrTa₂O₆, LaLuO₃ and a bismuth borate.", "electronic_dielectric_constant": 4.89, "static_dielectric_constant": 24.2, "mean_born_charges_e": {"O": -2.56, "Ti": 4.71, "Y": 4.04, "Zr": 5.21}}, "notes_on_the_results": {"remarks": ["1 of the 6 melts showed Bragg peaks at first, and ended amorphous only when cooled again, faster."]}, "run_times": ["r²SCAN+rVV10 relaxation, perturbation theory with a field and Allen–Feldman sums in our DFT code (96 atoms): 568 s on 16 vCPUs (AMD EPYC)."]}